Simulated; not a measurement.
{"material": "CuAl with Pt on 5 of 10 Cu sites and Sb on 2 of 10 Al sites", "family": "alloyed compounds of solder joints and wire bonds", "design": {"compound": "CuAl", "pad_additive": "Pt", "pad_percent": 50, "solder_additive": "Sb", "solder_percent": 20}, "formula": "Cu5Pt5Al8Sb2", "started_from": "a measured structure of the plain compound (El-Boragy et al., Journal of the Less-Common Metals 29, 133, 1972; Crystallography Open Database 9017528)", "space_group_of_that_start": "C2/m", "method": "r²SCAN, at 0 K, with the cell and atoms relaxed and without spin–orbit coupling", "check_against_measurements": {"summary": "For plain compounds the change of volume passed its check against diffraction, where differences between two missed by 1.6 percentage points (root mean square, 106 crystals), or 2.1 for those of Fe and Co (19). So did an additive's effect on it in alloys without Fe or Co, missing by 0.8 in 10 series. The heat was compared with calorimetry on 52 crystals, and on 11 additions, whose effects it missed by 3.7 kJ for each mole of atoms, against a bar of 2.5, and the energy above rivals is unchecked.", "properties": {"change of volume": {"bar": "missed, with an error in an additive's effect of 1.01 percentage points in alloys with Fe or Co, the only ones that missed, against a bar of 1 and 1.7 for predicting no change", "least_change_taken_as_resolved": "2.2 percentage points"}, "heat of reaction": {"bar": "missed, with an error in a change of 11 kJ for each mole of atoms, against a bar of 8 and 27 for predicting no change", "least_change_taken_as_resolved": "11.1 kJ/mol of atoms"}}}, "warnings": "The compound is in the lowest of the ordered structures that were tried, which isn't always the one that is known, and it may form only when hot or under pressure. Most measured compounds of Cu, Ni, Fe and Co give out more heat than is calculated, so a positive heat needn't mean that one doesn't form. The rivals are the elements and a list of binary compounds, calculated in the same way, with no solid solutions or ternary compounds. Phonons aren't tested.", "volume_change_on_forming_from_the_solid_elements_percent": -2.94, "heat_of_formation_kJ_per_mole_of_atoms": -53.73, "energy_above_its_rivals_kJ_per_mole_of_atoms": 13.88, "rivals_lowest_mixture_by_shares_of_the_atoms": {"Sb": 0.022, "Cu3Al": 0.333, "Pt2Al3": 0.528, "PtSb2": 0.117}, "largest_move_of_an_atom_on_relaxing_angstrom": 0.33, "largest_strain_of_the_cells_shape_percent": 2.2, "passes_the_test_of_stability": false, "test_of_stability": "On relaxing, no atom moves by over 0.6 Å and the cell's shape strains by at most 12%. The crystal also lies at most 5 kJ for each mole of atoms above its rivals, or, if the compound without additives already lies above its own rivals, at most 5 kJ more than that.", "volume_cubic_angstrom_per_atom": 15.731, "density_g_per_cm3": 9.25, "structure_before_relaxing": {"cell_angstrom": [[6.6106, 0.0, 0.0], [2.7212, 6.0255, 0.0], [2.7435, 1.7709, 7.8665]], "symbols": ["Cu", "Cu", "Cu", "Pt", "Pt", "Al", "Al", "Al", "Al", "Sb", "Cu", "Cu", "Pt", "Pt", "Pt", "Al", "Al", "Al", "Al", "Sb"], "fractional_positions": [[0.0, 0.0, 0.0], [0.228, 0.554, 0.0545], [0.772, 0.446, 0.4455], [0.76, 0.728, 0.128], [0.24, 0.272, 0.372], [0.5, 0.5, 0.25], [0.543, 0.147, 0.0775], [0.457, 0.853, 0.4225], [0.013, 0.223, 0.191], [0.987, 0.777, 0.309], [0.0, 0.0, 0.5], [0.228, 0.554, 0.5545], [0.772, 0.446, 0.9455], [0.76, 0.728, 0.628], [0.24, 0.272, 0.872], [0.5, 0.5, 0.75], [0.543, 0.147, 0.5775], [0.457, 0.853, 0.9225], [0.013, 0.223, 0.691], [0.987, 0.777, 0.809]]}, "structure_after_relaxing": {"cell_angstrom": [[6.7371, -0.034, -0.0786], [2.7422, 6.0065, -0.0492], [2.6932, 1.7333, 7.7205]], "symbols": ["Cu", "Cu", "Cu", "Pt", "Pt", "Al", "Al", "Al", "Al", "Sb", "Cu", "Cu", "Pt", "Pt", "Pt", "Al", "Al", "Al", "Al", "Sb"], "fractional_positions": [[0.03006, -0.0115, -0.00412], [0.2721, 0.56316, 0.0408], [0.76545, 0.42198, 0.45267], [0.7101, 0.7442, 0.14084], [0.24469, 0.2723, 0.37234], [0.52126, 0.46672, 0.25968], [0.51412, 0.15396, 0.08428], [0.45708, 0.8522, 0.42316], [0.00942, 0.27426, 0.17728], [0.99836, 0.75447, 0.30957], [-0.00574, 0.01173, 0.49801], [0.25459, 0.56969, 0.54454], [0.74817, 0.40763, 0.96075], [0.7167, 0.74604, 0.62985], [0.2515, 0.27297, 0.8676], [0.52295, 0.4706, 0.74476], [0.51558, 0.15803, 0.58038], [0.47005, 0.8515, 0.91935], [0.00753, 0.26528, 0.68381], [0.99602, 0.7549, 0.81442]]}, "additives_sites": "One ordered arrangement, the lowest that the learned potential PET-MAD found on relaxing candidates. It also gave the starting volume.", "run_times": ["search of arrangements with the learned potential PET-MAD (20 atoms): 104 s on 16 vCPUs (AMD EPYC).", "r²SCAN relaxation of the cell, 2 runs (20 atoms): 518 to 1,280 s each on 16 vCPUs (AMD EPYC).", "r²SCAN bands in the DFT code (20 atoms): 283 s on 16 vCPUs (Intel Xeon)."]}